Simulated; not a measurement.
{"formula": "KTaO3", "space_group": "Pm-3m", "property": "the optical frequencies, with the atoms that move in each", "method": {"name": "lattice dynamics at Γ, starting from the crystal as relaxed in revTPSS", "program": "VASP 6.6.1", "run_in": "revTPSS", "as_run": ["VASP calculated the vibrations at Γ from displacements in revTPSS, for the relaxed crystal."], "in_general": "The harmonic frequencies at the zone centre of the primitive cell are calculated in the ground state's own method and magnetic order, for a metal or an insulator. They leave out the longitudinal shift, anharmonicity and the rest of the zone, so they can't show that a crystal is stable. Against 15 or more crystals' measurements, r²SCAN's and HSE06's highest frequency was typically 2 or 3% off, more if soft. Our DFT code gives the force constants, or VASP the forces on displaced atoms, from which our own scripts take them. The scripts impose the crystal's symmetry and the acoustic sum rule, and find the modes."}, "notes": ["VASP calculated the vibrations at Γ from displacements in revTPSS, for the relaxed crystal."], "values": {"lowest_optical_vibration_at_Γ_in_cm⁻¹": 64, "highest_vibration_at_Γ_without_the_longitudinal_shift_in_cm⁻¹": 527}, "structure": {"cell": {"a": 4.003}, "sites": [["K", "1a", 0, 0, 0], ["Ta", "1b", 0.5, 0.5, 0.5], ["O", "3c", 0, 0.5, 0.5]], "relaxed_in": "revTPSS", "starting_structure": "a measured one from the Crystallography Open Database"}, "notes_on_the_results": {"notes": ["Optical vibrations at Γ in cm⁻¹, each with the element that has the largest share of its kinetic energy: 64 (×3, 67% O), 184 (×3, 80% K), 262 (×3, 100% O), 527 (×3, 100% O). In a polar crystal these are the transverse frequencies.", "Each element's frequency in cm⁻¹, if one of its atoms moved in every primitive cell, all in step, with the other atoms held, as a root mean square over sites and directions: K 166, Ta 53 and O 344. The root mean square of all the frequencies at Γ, with the three acoustic ones as zero, is 277 cm⁻¹."]}, "run_times": {"this_calculation": ["VASP, revTPSS forces in one displaced cell for Γ phonons, 4 runs (5 atoms, 256 k-points): 27 to 40 s each on 16 vCPUs, summing to 2.3 min."]}}